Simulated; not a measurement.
{"formula": "CaLaCu10", "space_group": "Pmmm", "property": "optical response and colour of a metal", "method": {"name": "r²SCAN", "program": "dft", "known_error": "In our tests on 21 metals, its reflectance near 633 nm missed the measured one by 4 percentage points in the median, but by 19 to 28 in copper, TiN and AuAl₂, and in an earlier test by 38 in VN."}, "notes": ["The spectrum is that of independent particles, without local fields or spin–orbit coupling. The free electrons' damping isn't calculated, but taken as 0.1 eV. The transitions between bands are smeared by 0.1 eV, and their lifetimes, which would smooth peaks and dips, are left out.", "A reflectance is a flat surface's at normal incidence, and the colour is that of its mirror reflection in daylight. They and ε are means over polarisations. The film is free-standing and has that mean ε, and the sunlight is AM1.5G. The sphere is far smaller than the wavelength, and a value for a range is a mean over photon energy.", "r²SCAN puts the filled d bands of Cu too high, so any transitions from them begin too low, in a true metal by some tenths of an eV. r²SCAN misplaces the f levels of La, so the transitions from or to them are unreliable.", "The lowest plasmon is taken as the first energy at which ε₁ rises through zero with an ε₂ under 2, or under 5 if that zero is sharp. The strongest peak of energy loss can lie far higher. Over 8 eV ε₁ often grazes zero, so the plasmon can be many eV wide, and another zero could have counted. Its energy hasn't been tested against measurement."], "values": {"unscreened_plasma_energy_of_free_electrons_eV": 4.67, "least_unscreened_plasma_energy_over_polarisations_eV": 3.57, "polarisation_of_plasmon_and_onset": "along a", "lowest_plasmon_eV": 8.04, "interband_onset_eV": null, "reflectance_percent": {"450 nm": 50, "550 nm": 58, "633 nm": 64, "650 nm": 67}, "permittivity_at_633_nm": {"ε1": -8.3, "ε2": 9.6}, "interband_ε2": {"0.5 eV": 116, "0.75 eV": 58, "1 eV": 35, "1.25 eV": 21, "1.5 eV": 13, "2 eV": 9.4, "3 eV": 9.4, "5 eV": 5.9}, "plasmonic_quality_−ε1/ε2_at_633_nm": 0.87, "colour_CIELAB": {"L*": 81, "a*": 3, "b*": 7, "C*": 7}, "sunlight_absorbed_by_an_opaque_piece_percent": 29, "daylight_through_a_10_nm_film_percent": 39, "width_of_hyperbolic_range_eV": 0.0, "absorption_of_a_small_sphere_in_water_um2_per_um3": {"400 to 700 nm": 25, "700 to 1350 nm": 3.6}, "mean_interband_ε2_from_800_to_2500_nm": 42}, "structure": {"cell": {"a": 4.028, "b": 5.106, "c": 8.813}, "sites": [["Ca", "1a", 0, 0, 0], ["La", "1g", 0, 0.5, 0.5], ["Cu", "1d", 0.5, 0, 0.5], ["Cu", "1f", 0.5, 0.5, 0], ["Cu", "2q", 0, 0, 0.3282], ["Cu", "2r", 0, 0.5, 0.1619], ["Cu", "4v", 0.5, 0.2497, 0.2476]], "relaxed_in": "r²SCAN", "starting_structure": "a calculated one from the Alexandria database"}, "ground_state": {"method": "r²SCAN", "program": "dft", "energy_above_hull_meV_per_atom": 0, "magnetic_order": "none"}, "notes_on_the_results": {"notes": ["The free electrons' plasma energy is 4.67 eV (6.1 along a, 3.6 along b and 3.9 along c). The plasmon is given for light polarised along a, where the crystal conducts best. With the transitions between bands, the lowest plasmon lies at 8.04 eV, where that polarisation's ε₁ rises through zero and ε₂, with the free electrons' part, is 1.6.", "Up to 8 eV, the mean ε₂ of the transitions between bands has a local peak of 6.5 at 5.2 eV. For light polarised along a, the ε₂ of the transitions between bands is already over 1 at 0.3 eV, the lowest energy that is looked at, so no onset is given. A clear window, in which it stays under 1 just above the plasmon, is looked for only where the plasmon lies under 5 eV.", "At 633 nm, by axis, ε is −12 + 8.4i along a, −6.5 + 9.5i along b and −6.7 + 11i along c. Depending on the polarisation, it reflects 74% along a, 60% along b and 60% along c, a contrast of 14 points.", "The absorption of a small sphere of it in water has no strong, clear peak between 0.5 and 5 eV, but rises to 71 μm² per μm³ by 5 eV. The sphere's plasmon needs ε₁ near −3.5 and a small ε₂.", "From 4.96 eV to 5.05 eV, ε₁ is negative for one polarisation and positive for another. But to count as hyperbolic it has to be larger in size than ε₂ in both, and no such range is 0.05 eV wide. Within that stretch it comes nearest at 5.00 eV, where ε is −0.85 + 5.5i along a, −0.37 + 6.3i along b and 0.04 + 6.0i along c."]}, "run_times": {"this_property": ["r²SCAN single point with independent-particle optics (12 atoms, 336 k-points, 168-point k-mesh for the optics, 181 bands, k·p interpolation between the k-points): 3.6 min on 4 vCPUs (Intel Xeon)."]}}